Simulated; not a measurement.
{"formula": "TiCl3", "space_group": "C2/c", "property": "electric field gradients and quadrupole couplings", "method": {"name": "r²SCAN+U+rVV10 (U = 1.4 eV on Ti)", "program": "dft", "known_error": "In our tests on 74 crystals, none a known magnet or with a U, 83 quadrupole couplings lay typically 10% from the measured ones, but small ones can be far off, and in four salts with nearly degenerate d orbitals Fe's Mössbauer splittings were mostly 1.6 to 3 times too large."}, "notes": ["The gradients are for atoms at rest. Vzz is the tensor's principal value of largest size. A coupling is the size of eQVzz/h, for the isotope's tabulated quadrupole moment Q (Stone, IAEA, INDC(NDS)-0833, 2021). A site's number counts its element's sites in the structure's order.", "The gradients are those of the magnetic state, whose order, uneven filling of the orbitals or slight distortion can give a site a gradient or an asymmetry that the structure's symmetry forbids. Where it makes a site's atoms differ, the largest is given. An NQR line leaves out the hyperfine field of that order, which would split it.", "The remaining notes are on the crystal's structure and ground state.", "In our tests on five chlorides and bromides, the gap in r²SCAN with a U was up to 1.5 eV too narrow.", "r²SCAN+U+rVV10 can choose the wrong magnetic order, or give one to a crystal that really has none.", "A U can give moments to a compound with one d electron that really has none, as it does the metal SrVO₃, and VO₂, whose ions really pair."], "caution": "The crystal's structure or ground state is in some doubt; see the notes after the results.", "structure": {"cell": {"a": 6.11, "b": 10.896, "c": 11.623, "beta": 90.52}, "sites": [["Ti", "4e", 0, 0.0054, 0.25], ["Ti", "4e", 0, 0.3287, 0.25], ["Cl", "8f", 0.1484, 0.1672, 0.1302], ["Cl", "8f", 0.1815, 0.156, 0.6311], ["Cl", "8f", 0.1811, 0.5099, 0.6313]], "relaxed_in": "r²SCAN+U+rVV10 (U = 1.4 eV on Ti)", "starting_structure": "a measured one from the Crystallography Open Database"}, "values": {"sites": {"Ti1": {"Vzz_1e21_V_per_m2": 6.64, "asymmetry": 0.07, "isotope": "49Ti", "quadrupole_coupling_size_MHz": 39.6, "highest_NQR_line_MHz": 8.49}, "Ti2": {"Vzz_1e21_V_per_m2": 6.65, "asymmetry": 0.07, "isotope": "49Ti", "quadrupole_coupling_size_MHz": 39.7, "highest_NQR_line_MHz": 8.51}, "Cl1": {"Vzz_1e21_V_per_m2": -5.77, "asymmetry": 0.7, "Vzz_axis": "at 89° to its shortest bond (to Ti)", "isotope": "35Cl", "quadrupole_coupling_size_MHz": 11.4, "highest_NQR_line_MHz": 6.14}, "Cl2": {"Vzz_1e21_V_per_m2": -8.06, "asymmetry": 0.3, "isotope": "35Cl", "quadrupole_coupling_size_MHz": 15.9, "highest_NQR_line_MHz": 8.08}, "Cl3": {"Vzz_1e21_V_per_m2": -8.08, "asymmetry": 0.31, "isotope": "35Cl", "quadrupole_coupling_size_MHz": 16.0, "highest_NQR_line_MHz": 8.11}}}, "ground_state": {"method": "r²SCAN+U+rVV10", "program": "dft", "energy_above_hull_meV_per_atom": 0, "magnetic_order": "antiferromagnetic"}, "notes_on_the_results": {"notes": ["By Löwdin's projections, Cl1's p orbital along the axis of Vzz holds 1.88 electrons, and the two across it 1.78 each on average; Cl2's p orbital along the axis of Vzz holds 1.90 electrons, and the two across it 1.77 each on average; Cl3's p orbital along the axis of Vzz holds 1.90 electrons, and the two across it 1.77 each on average. These counts move charge from anions to cations, so they compare only between sites with like neighbours, and to about 0.03 electron. In our tests an imbalance of under 0.2 electron followed the gradient poorly.", "The remaining notes are on the crystal's structure and ground state.", "In its magnetic order, a distortion shifts atoms by up to 0.01 Å, which is averaged out in the structure that is given.", "The electrons with a U may settle in several states, and this is the lowest that a search found in this cell."]}, "run_times": {"this_property": ["r²SCAN+U+rVV10 single point with electric field gradients (64 atoms, 40 k-points, spin-polarised): 11 min on 16 vCPUs (AMD EPYC).", "r²SCAN+U+rVV10 single point (64 atoms, 40 k-points, spin-polarised): 4.8 min on 32 vCPUs (AMD EPYC).", "Together these used 5.6 vCPU-hours."]}}